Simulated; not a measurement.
{"series": "O K edges: oxygen vacancies in amorphous In–Ga–Zn oxides in which Zn is 1/2 of the cations", "what_changes": "how much of the rest is Ga, in place of In, and the rate of cooling where the members' names differ in it", "about": "These values are gathered from the members' own records, and the series may have further members that aren't given here. A pair of members is compared in the methods that have both. The methods disagree on it if two put it in opposite orders, each by more than any stated margin, and it's otherwise too close to tell if one is within that margin. Signs are counted likewise. A percentage is null where the mean size is within the margin. Agreement between methods doesn't show that they're right.", "quantities": [{"quantity": "the mean over a film of the change from the perfect film in the edge of the most changed O within 4 Å at charge +2, in eV", "methods_and_checks": [{"for": ["In:Ga:Zn = 1:0:1, cooled at 10 K/ps", "In:Ga:Zn = 2:1:3, cooled at 10 K/ps", "In:Ga:Zn = 1:1:2, cooled at 30 K/ps", "In:Ga:Zn = 0:1:1, cooled at 10 K/ps"], "about": "Plane-wave PAW DFT in VASP 6.6.1, with the potentials In_d, Ga_d_GW, Zn, O and H, at 450 eV, in a periodic amorphous cell of about 72 metal atoms, made self-consistent at the one k-point (¼, ¼, ¼). Each run begins with a rough one in PBEsol, which in a charged cell gives a BRMIX warning, as it starts from neutral atoms. Every run is a single point at a structure that r²SCAN relaxed in our DFT code, in a cell that a learned potential had quenched. A defect's structure is a minimum from a search about one site. It needn't be the lowest there, nor its charge the stable one. The cell has one defect for about 100 O, and a uniform background cancels any charge. Its O are matched to the perfect film's by the least movement, which also names any vacant site, and a distance from the defect is from the nearest of that site and its H. The O K edge is the absorption of X-rays by one O's 1s electron, in the dipole approximation, as the mean of three polarisations. The cell is made self-consistent, without spin, with a whole 1s electron or half of one taken from that O and from the cell, in the meta-GGA r²SCAN or LAK. With that density held, the empty levels are found at four special k-points. A line's energy is its level, plus the cost in total energy of the whole hole in the same functional, plus one constant for each method, which puts crystalline ZnO's highest peak at 537.6 eV, the median of seven published spectra, which span 1.1 eV. Lines are Gaussians, 1 eV wide at half height, and there are no vibrations or excitations of a second electron. Everything is for 528 to 548 eV. The edge is where the cross-section first reaches 0.25 Mb, the mean energy is weighted by it, and a peak is a maximum that stands out by 3% of the highest. An initial-state shift is the depth of r²SCAN's 1s level with no hole, less the mean in the perfect cell. For that, the levels of the half of the atoms that lie furthest from the defect are aligned with the perfect cell's. The O is the hydroxyl's, or at a vacancy the one within 4 Å whose level the vacancy changes most, up or down. It's compared with the O at the same site of the perfect film. A film's spectrum would be the mean over all its O. In, Ga and Zn count as bonded to O within 2.65, 2.35 and 2.5 Å, and to H within 2.45, 2.2 and 2.25, and H to O within 1.3. At three sites in r²SCAN with a whole hole, a 3×3×3 mesh in place of the four k-points changed the cross-section by 1% on average, and moved the edge and peaks by at most 0.1 eV, though a faint peak can come or go. No larger cell was tried, and no second code has repeated a spectrum. Six measured peaks of crystalline β-Ga₂O₃, In₂O₃ and Mg(OH)₂ were compared with our nearest ones. On the scale that we had fixed beforehand, from the highest peaks of ZnO and MgO, r²SCAN's with a whole hole were 1.0 eV off on average, or 30% of the peaks' spacing, which misses our bar of 15%. That matched different peaks of MgO, so after seeing the spectra we set the scale here on ZnO alone. On it the miss is 0.5 eV (15%) with a whole hole in either functional, which is no fresh test. Half a hole does as well on the oxides, but gives no separate first peak in the hydroxide. The heights weren't checked, and we found no measured spectrum of a film like these or of a defect. Sites with no such form, which can be most of them, give no value. Two sites that lead to one form count once, and a quantity is over those that have it in all its methods. The methods share their atoms, so they can agree on a difference that is only the sample's scatter."}, {"for": ["In:Ga:Zn = 5:1:6, cooled at 10 K/ps"], "about": "Plane-wave PAW DFT in VASP 6.6.1, with the potentials In_d, Ga_d_GW, Zn, O and H, at 450 eV, in a periodic amorphous cell of about 72 metal atoms, made self-consistent at the one k-point (¼, ¼, ¼). Each run begins with a rough one in PBEsol, which in a charged cell gives a BRMIX warning, as it starts from neutral atoms. Every run is a single point at a structure that r²SCAN relaxed in our DFT code, in a cell that a learned potential had quenched. A defect's structure is a minimum from a search about one site. It needn't be the lowest there, nor its charge the stable one. The cell has one defect for about 100 O, and a uniform background cancels any charge. Its O are matched to the perfect film's by the least movement, which also names any vacant site, and a distance from the defect is from the nearest of that site and its H. The O K edge is the absorption of X-rays by one O's 1s electron, in the dipole approximation, as the mean of three polarisations. The cell is made self-consistent, without spin, with a whole 1s electron or half of one taken from that O and from the cell, in the meta-GGA r²SCAN or LAK. With that density held, the empty levels are found at four special k-points. A line's energy is its level, plus the cost in total energy of the whole hole in the same functional, plus one constant for each method, which puts crystalline ZnO's highest peak at 537.6 eV, the median of seven published spectra, which span 1.1 eV. Lines are Gaussians, 1 eV wide at half height, and there are no vibrations or excitations of a second electron. Everything is for 528 to 548 eV. The edge is where the cross-section first reaches 0.25 Mb, the mean energy is weighted by it, and a peak is a maximum that stands out by 3% of the highest. An initial-state shift is the depth of r²SCAN's 1s level with no hole, less the mean in the perfect cell. For that, the levels of the half of the atoms that lie furthest from the defect are aligned with the perfect cell's. The O is the hydroxyl's, or at a vacancy the one within 4 Å whose level the vacancy changes most, up or down. It's compared with the O at the same site of the perfect film. A film's spectrum would be the mean over all its O. The initial-state shifts aren't corrected for the charged defect's periodic images or background. In, Ga and Zn count as bonded to O within 2.65, 2.35 and 2.5 Å, and to H within 2.45, 2.2 and 2.25, and H to O within 1.3. At three sites in r²SCAN with a whole hole, a 3×3×3 mesh in place of the four k-points changed the cross-section by 1% on average, and moved the edge and peaks by at most 0.1 eV, though a faint peak can come or go. No larger cell was tried, and no second code has repeated a spectrum. Six measured peaks of crystalline β-Ga₂O₃, In₂O₃ and Mg(OH)₂ were compared with our nearest ones. On the scale that we had fixed beforehand, from the highest peaks of ZnO and MgO, r²SCAN's with a whole hole were 1.0 eV off on average, or 30% of the peaks' spacing, which misses our bar of 15%. That matched different peaks of MgO, so after seeing the spectra we set the scale here on ZnO alone. On it the miss is 0.5 eV (15%) with a whole hole in either functional, which is no fresh test. Half a hole does as well on the oxides, but gives no separate first peak in the hydroxide. The heights weren't checked, and we found no measured spectrum of a film like these or of a defect. Sites with no such form, which can be most of them, give no value. Two sites that lead to one form count once, and a quantity is over those that have it in all its methods. The methods share their atoms, so they can agree on a difference that is only the sample's scatter."}], "members": [{"member": "In:Ga:Zn = 1:0:1, cooled at 10 K/ps", "note": "Over 32 values, with a standard error of about 0.07. In 11, the form leaves a lasting rearrangement of the film. In 6, the form lies over another that a wider search found at its site. In 3, the form relaxes to another structure in HSE06.", "r²SCAN, whole hole": -0.19, "r²SCAN, half a hole": -0.19, "LAK, whole hole": -0.24}, {"member": "In:Ga:Zn = 5:1:6, cooled at 10 K/ps", "note": "Over 28 values, with a standard error of about 0.07. In 9, the form leaves a lasting rearrangement of the film. In 1, the form relaxes to another structure in HSE06. In 2, the form lies over another that a wider search found at its site.", "r²SCAN, whole hole": -0.33, "r²SCAN, half a hole": -0.38, "LAK, whole hole": -0.36}, {"member": "In:Ga:Zn = 2:1:3, cooled at 10 K/ps", "note": "Over 30 values, with a standard error of about 0.07. In 10, the form leaves a lasting rearrangement of the film. In 6, the form lies over another that a wider search found at its site.", "r²SCAN, whole hole": -0.15, "r²SCAN, half a hole": -0.19, "LAK, whole hole": -0.2}, {"member": "In:Ga:Zn = 1:1:2, cooled at 30 K/ps", "note": "Over 35 values, with a standard error of about 0.08. In 18, the form leaves a lasting rearrangement of the film. In 1, the form relaxes to another structure in HSE06. In 6, the form lies over another that a wider search found at its site.", "r²SCAN, whole hole": -0.21, "r²SCAN, half a hole": -0.25, "LAK, whole hole": -0.26}, {"member": "In:Ga:Zn = 0:1:1, cooled at 10 K/ps", "note": "Over 36 values, with a standard error of about 0.08. In 19, the form leaves a lasting rearrangement of the film. In 8, the form lies over another that a wider search found at its site.", "r²SCAN, whole hole": 0.01, "r²SCAN, half a hole": -0.03, "LAK, whole hole": -0.04}], "agreement": {"margin": 0.12, "all methods": {"on_each_member's_sign": {"agree": 4, "disagree": 0, "too_close_to_tell": 1}, "on_each_pair's_order": {"agree": 5, "disagree": 0, "too_close_to_tell": 5}}, "r²SCAN, half a hole against r²SCAN, whole hole": {"on_each_member's_sign": {"agree": 4, "disagree": 0, "too_close_to_tell": 1}, "on_each_pair's_order": {"agree": 6, "disagree": 0, "too_close_to_tell": 4}, "mean_difference": -0.034, "mean_absolute_difference_as_percent_of_the_mean_size": 19.1, "mean_absolute_difference_in_changes_between_members_as_percent_of_their_mean_size": 13.5}, "LAK, whole hole against r²SCAN, whole hole": {"on_each_member's_sign": {"agree": 4, "disagree": 0, "too_close_to_tell": 1}, "on_each_pair's_order": {"agree": 5, "disagree": 0, "too_close_to_tell": 5}, "mean_difference": -0.046, "mean_absolute_difference_as_percent_of_the_mean_size": 25.8, "mean_absolute_difference_in_changes_between_members_as_percent_of_their_mean_size": 5.4}}}, {"quantity": "the mean over a film of the change from the perfect film in the edge of the most changed O within 4 Å at charge 0, in eV", "methods_and_checks": [{"for": ["In:Ga:Zn = 1:0:1, cooled at 10 K/ps", "In:Ga:Zn = 2:1:3, cooled at 10 K/ps", "In:Ga:Zn = 1:1:2, cooled at 30 K/ps", "In:Ga:Zn = 0:1:1, cooled at 10 K/ps"], "about": "Plane-wave PAW DFT in VASP 6.6.1, with the potentials In_d, Ga_d_GW, Zn, O and H, at 450 eV, in a periodic amorphous cell of about 72 metal atoms, made self-consistent at the one k-point (¼, ¼, ¼). Each run begins with a rough one in PBEsol, which in a charged cell gives a BRMIX warning, as it starts from neutral atoms. Every run is a single point at a structure that r²SCAN relaxed in our DFT code, in a cell that a learned potential had quenched. A defect's structure is a minimum from a search about one site. It needn't be the lowest there, nor its charge the stable one. The cell has one defect for about 100 O, and a uniform background cancels any charge. Its O are matched to the perfect film's by the least movement, which also names any vacant site, and a distance from the defect is from the nearest of that site and its H. The O K edge is the absorption of X-rays by one O's 1s electron, in the dipole approximation, as the mean of three polarisations. The cell is made self-consistent, without spin, with a whole 1s electron or half of one taken from that O and from the cell, in the meta-GGA r²SCAN or LAK. With that density held, the empty levels are found at four special k-points. A line's energy is its level, plus the cost in total energy of the whole hole in the same functional, plus one constant for each method, which puts crystalline ZnO's highest peak at 537.6 eV, the median of seven published spectra, which span 1.1 eV. Lines are Gaussians, 1 eV wide at half height, and there are no vibrations or excitations of a second electron. Everything is for 528 to 548 eV. The edge is where the cross-section first reaches 0.25 Mb, the mean energy is weighted by it, and a peak is a maximum that stands out by 3% of the highest. An initial-state shift is the depth of r²SCAN's 1s level with no hole, less the mean in the perfect cell. For that, the levels of the half of the atoms that lie furthest from the defect are aligned with the perfect cell's. The O is the hydroxyl's, or at a vacancy the one within 4 Å whose level the vacancy changes most, up or down. It's compared with the O at the same site of the perfect film. A film's spectrum would be the mean over all its O. In, Ga and Zn count as bonded to O within 2.65, 2.35 and 2.5 Å, and to H within 2.45, 2.2 and 2.25, and H to O within 1.3. At three sites in r²SCAN with a whole hole, a 3×3×3 mesh in place of the four k-points changed the cross-section by 1% on average, and moved the edge and peaks by at most 0.1 eV, though a faint peak can come or go. No larger cell was tried, and no second code has repeated a spectrum. Six measured peaks of crystalline β-Ga₂O₃, In₂O₃ and Mg(OH)₂ were compared with our nearest ones. On the scale that we had fixed beforehand, from the highest peaks of ZnO and MgO, r²SCAN's with a whole hole were 1.0 eV off on average, or 30% of the peaks' spacing, which misses our bar of 15%. That matched different peaks of MgO, so after seeing the spectra we set the scale here on ZnO alone. On it the miss is 0.5 eV (15%) with a whole hole in either functional, which is no fresh test. Half a hole does as well on the oxides, but gives no separate first peak in the hydroxide. The heights weren't checked, and we found no measured spectrum of a film like these or of a defect. Sites with no such form, which can be most of them, give no value. Two sites that lead to one form count once, and a quantity is over those that have it in all its methods. The methods share their atoms, so they can agree on a difference that is only the sample's scatter."}, {"for": ["In:Ga:Zn = 5:1:6, cooled at 10 K/ps"], "about": "Plane-wave PAW DFT in VASP 6.6.1, with the potentials In_d, Ga_d_GW, Zn, O and H, at 450 eV, in a periodic amorphous cell of about 72 metal atoms, made self-consistent at the one k-point (¼, ¼, ¼). Each run begins with a rough one in PBEsol, which in a charged cell gives a BRMIX warning, as it starts from neutral atoms. Every run is a single point at a structure that r²SCAN relaxed in our DFT code, in a cell that a learned potential had quenched. A defect's structure is a minimum from a search about one site. It needn't be the lowest there, nor its charge the stable one. The cell has one defect for about 100 O, and a uniform background cancels any charge. Its O are matched to the perfect film's by the least movement, which also names any vacant site, and a distance from the defect is from the nearest of that site and its H. The O K edge is the absorption of X-rays by one O's 1s electron, in the dipole approximation, as the mean of three polarisations. The cell is made self-consistent, without spin, with a whole 1s electron or half of one taken from that O and from the cell, in the meta-GGA r²SCAN or LAK. With that density held, the empty levels are found at four special k-points. A line's energy is its level, plus the cost in total energy of the whole hole in the same functional, plus one constant for each method, which puts crystalline ZnO's highest peak at 537.6 eV, the median of seven published spectra, which span 1.1 eV. Lines are Gaussians, 1 eV wide at half height, and there are no vibrations or excitations of a second electron. Everything is for 528 to 548 eV. The edge is where the cross-section first reaches 0.25 Mb, the mean energy is weighted by it, and a peak is a maximum that stands out by 3% of the highest. An initial-state shift is the depth of r²SCAN's 1s level with no hole, less the mean in the perfect cell. For that, the levels of the half of the atoms that lie furthest from the defect are aligned with the perfect cell's. The O is the hydroxyl's, or at a vacancy the one within 4 Å whose level the vacancy changes most, up or down. It's compared with the O at the same site of the perfect film. A film's spectrum would be the mean over all its O. The initial-state shifts aren't corrected for the charged defect's periodic images or background. In, Ga and Zn count as bonded to O within 2.65, 2.35 and 2.5 Å, and to H within 2.45, 2.2 and 2.25, and H to O within 1.3. At three sites in r²SCAN with a whole hole, a 3×3×3 mesh in place of the four k-points changed the cross-section by 1% on average, and moved the edge and peaks by at most 0.1 eV, though a faint peak can come or go. No larger cell was tried, and no second code has repeated a spectrum. Six measured peaks of crystalline β-Ga₂O₃, In₂O₃ and Mg(OH)₂ were compared with our nearest ones. On the scale that we had fixed beforehand, from the highest peaks of ZnO and MgO, r²SCAN's with a whole hole were 1.0 eV off on average, or 30% of the peaks' spacing, which misses our bar of 15%. That matched different peaks of MgO, so after seeing the spectra we set the scale here on ZnO alone. On it the miss is 0.5 eV (15%) with a whole hole in either functional, which is no fresh test. Half a hole does as well on the oxides, but gives no separate first peak in the hydroxide. The heights weren't checked, and we found no measured spectrum of a film like these or of a defect. Sites with no such form, which can be most of them, give no value. Two sites that lead to one form count once, and a quantity is over those that have it in all its methods. The methods share their atoms, so they can agree on a difference that is only the sample's scatter."}], "members": [{"member": "In:Ga:Zn = 1:0:1, cooled at 10 K/ps", "note": "Over 25 values, with a standard error of about 0.05. In 6, the form is shallow in r²SCAN, and may ionise in a larger cell. In 2, the form leaves a lasting rearrangement of the film. In 1, the form relaxes to another structure in HSE06.", "r²SCAN, whole hole": -0.21, "r²SCAN, half a hole": -0.3, "LAK, whole hole": -0.21}, {"member": "In:Ga:Zn = 5:1:6, cooled at 10 K/ps", "note": "Over 26 values, with a standard error of about 0.06. In 4, the form is shallow in r²SCAN, and may ionise in a larger cell. In 4, the form leaves a lasting rearrangement of the film.", "r²SCAN, whole hole": -0.16, "r²SCAN, half a hole": -0.24, "LAK, whole hole": -0.17}, {"member": "In:Ga:Zn = 2:1:3, cooled at 10 K/ps", "note": "Over 27 values, with a standard error of about 0.06. In 5, the form leaves a lasting rearrangement of the film. In 7, the form is shallow in r²SCAN, and may ionise in a larger cell.", "r²SCAN, whole hole": -0.35, "r²SCAN, half a hole": -0.46, "LAK, whole hole": -0.36}, {"member": "In:Ga:Zn = 1:1:2, cooled at 30 K/ps", "note": "Over 32 values, with a standard error of about 0.07. In 6, the form leaves a lasting rearrangement of the film. In 1, the form relaxes to another structure in HSE06. In 1, the form is shallow in r²SCAN, and may ionise in a larger cell.", "r²SCAN, whole hole": -0.16, "r²SCAN, half a hole": -0.22, "LAK, whole hole": -0.16}, {"member": "In:Ga:Zn = 0:1:1, cooled at 10 K/ps", "note": "Over 32 values, with a standard error of about 0.07. In 3, the form leaves a lasting rearrangement of the film.", "r²SCAN, whole hole": -0.29, "r²SCAN, half a hole": -0.39, "LAK, whole hole": -0.3}], "agreement": {"margin": 0.09, "all methods": {"on_each_member's_sign": {"agree": 5, "disagree": 0}, "on_each_pair's_order": {"agree": 5, "disagree": 0, "too_close_to_tell": 5}}, "r²SCAN, half a hole against r²SCAN, whole hole": {"on_each_member's_sign": {"agree": 5, "disagree": 0}, "on_each_pair's_order": {"agree": 5, "disagree": 0, "too_close_to_tell": 5}, "mean_difference": -0.088, "mean_absolute_difference_as_percent_of_the_mean_size": 37.6, "mean_absolute_difference_in_changes_between_members_as_percent_of_their_mean_size": 23.5}, "LAK, whole hole against r²SCAN, whole hole": {"on_each_member's_sign": {"agree": 5, "disagree": 0}, "on_each_pair's_order": {"agree": 5, "disagree": 0, "too_close_to_tell": 5}, "mean_difference": -0.006, "mean_absolute_difference_as_percent_of_the_mean_size": 2.6, "mean_absolute_difference_in_changes_between_members_as_percent_of_their_mean_size": 5.9}}}, {"quantity": "the mean over a film of the change from the perfect film in the mean energy of the most changed O within 4 Å at charge +2, in eV", "methods_and_checks": [{"for": ["In:Ga:Zn = 1:0:1, cooled at 10 K/ps", "In:Ga:Zn = 2:1:3, cooled at 10 K/ps", "In:Ga:Zn = 1:1:2, cooled at 30 K/ps", "In:Ga:Zn = 0:1:1, cooled at 10 K/ps"], "about": "Plane-wave PAW DFT in VASP 6.6.1, with the potentials In_d, Ga_d_GW, Zn, O and H, at 450 eV, in a periodic amorphous cell of about 72 metal atoms, made self-consistent at the one k-point (¼, ¼, ¼). Each run begins with a rough one in PBEsol, which in a charged cell gives a BRMIX warning, as it starts from neutral atoms. Every run is a single point at a structure that r²SCAN relaxed in our DFT code, in a cell that a learned potential had quenched. A defect's structure is a minimum from a search about one site. It needn't be the lowest there, nor its charge the stable one. The cell has one defect for about 100 O, and a uniform background cancels any charge. Its O are matched to the perfect film's by the least movement, which also names any vacant site, and a distance from the defect is from the nearest of that site and its H. The O K edge is the absorption of X-rays by one O's 1s electron, in the dipole approximation, as the mean of three polarisations. The cell is made self-consistent, without spin, with a whole 1s electron or half of one taken from that O and from the cell, in the meta-GGA r²SCAN or LAK. With that density held, the empty levels are found at four special k-points. A line's energy is its level, plus the cost in total energy of the whole hole in the same functional, plus one constant for each method, which puts crystalline ZnO's highest peak at 537.6 eV, the median of seven published spectra, which span 1.1 eV. Lines are Gaussians, 1 eV wide at half height, and there are no vibrations or excitations of a second electron. Everything is for 528 to 548 eV. The edge is where the cross-section first reaches 0.25 Mb, the mean energy is weighted by it, and a peak is a maximum that stands out by 3% of the highest. An initial-state shift is the depth of r²SCAN's 1s level with no hole, less the mean in the perfect cell. For that, the levels of the half of the atoms that lie furthest from the defect are aligned with the perfect cell's. The O is the hydroxyl's, or at a vacancy the one within 4 Å whose level the vacancy changes most, up or down. It's compared with the O at the same site of the perfect film. A film's spectrum would be the mean over all its O. In, Ga and Zn count as bonded to O within 2.65, 2.35 and 2.5 Å, and to H within 2.45, 2.2 and 2.25, and H to O within 1.3. At three sites in r²SCAN with a whole hole, a 3×3×3 mesh in place of the four k-points changed the cross-section by 1% on average, and moved the edge and peaks by at most 0.1 eV, though a faint peak can come or go. No larger cell was tried, and no second code has repeated a spectrum. Six measured peaks of crystalline β-Ga₂O₃, In₂O₃ and Mg(OH)₂ were compared with our nearest ones. On the scale that we had fixed beforehand, from the highest peaks of ZnO and MgO, r²SCAN's with a whole hole were 1.0 eV off on average, or 30% of the peaks' spacing, which misses our bar of 15%. That matched different peaks of MgO, so after seeing the spectra we set the scale here on ZnO alone. On it the miss is 0.5 eV (15%) with a whole hole in either functional, which is no fresh test. Half a hole does as well on the oxides, but gives no separate first peak in the hydroxide. The heights weren't checked, and we found no measured spectrum of a film like these or of a defect. Sites with no such form, which can be most of them, give no value. Two sites that lead to one form count once, and a quantity is over those that have it in all its methods. The methods share their atoms, so they can agree on a difference that is only the sample's scatter."}, {"for": ["In:Ga:Zn = 5:1:6, cooled at 10 K/ps"], "about": "Plane-wave PAW DFT in VASP 6.6.1, with the potentials In_d, Ga_d_GW, Zn, O and H, at 450 eV, in a periodic amorphous cell of about 72 metal atoms, made self-consistent at the one k-point (¼, ¼, ¼). Each run begins with a rough one in PBEsol, which in a charged cell gives a BRMIX warning, as it starts from neutral atoms. Every run is a single point at a structure that r²SCAN relaxed in our DFT code, in a cell that a learned potential had quenched. A defect's structure is a minimum from a search about one site. It needn't be the lowest there, nor its charge the stable one. The cell has one defect for about 100 O, and a uniform background cancels any charge. Its O are matched to the perfect film's by the least movement, which also names any vacant site, and a distance from the defect is from the nearest of that site and its H. The O K edge is the absorption of X-rays by one O's 1s electron, in the dipole approximation, as the mean of three polarisations. The cell is made self-consistent, without spin, with a whole 1s electron or half of one taken from that O and from the cell, in the meta-GGA r²SCAN or LAK. With that density held, the empty levels are found at four special k-points. A line's energy is its level, plus the cost in total energy of the whole hole in the same functional, plus one constant for each method, which puts crystalline ZnO's highest peak at 537.6 eV, the median of seven published spectra, which span 1.1 eV. Lines are Gaussians, 1 eV wide at half height, and there are no vibrations or excitations of a second electron. Everything is for 528 to 548 eV. The edge is where the cross-section first reaches 0.25 Mb, the mean energy is weighted by it, and a peak is a maximum that stands out by 3% of the highest. An initial-state shift is the depth of r²SCAN's 1s level with no hole, less the mean in the perfect cell. For that, the levels of the half of the atoms that lie furthest from the defect are aligned with the perfect cell's. The O is the hydroxyl's, or at a vacancy the one within 4 Å whose level the vacancy changes most, up or down. It's compared with the O at the same site of the perfect film. A film's spectrum would be the mean over all its O. The initial-state shifts aren't corrected for the charged defect's periodic images or background. In, Ga and Zn count as bonded to O within 2.65, 2.35 and 2.5 Å, and to H within 2.45, 2.2 and 2.25, and H to O within 1.3. At three sites in r²SCAN with a whole hole, a 3×3×3 mesh in place of the four k-points changed the cross-section by 1% on average, and moved the edge and peaks by at most 0.1 eV, though a faint peak can come or go. No larger cell was tried, and no second code has repeated a spectrum. Six measured peaks of crystalline β-Ga₂O₃, In₂O₃ and Mg(OH)₂ were compared with our nearest ones. On the scale that we had fixed beforehand, from the highest peaks of ZnO and MgO, r²SCAN's with a whole hole were 1.0 eV off on average, or 30% of the peaks' spacing, which misses our bar of 15%. That matched different peaks of MgO, so after seeing the spectra we set the scale here on ZnO alone. On it the miss is 0.5 eV (15%) with a whole hole in either functional, which is no fresh test. Half a hole does as well on the oxides, but gives no separate first peak in the hydroxide. The heights weren't checked, and we found no measured spectrum of a film like these or of a defect. Sites with no such form, which can be most of them, give no value. Two sites that lead to one form count once, and a quantity is over those that have it in all its methods. The methods share their atoms, so they can agree on a difference that is only the sample's scatter."}], "members": [{"member": "In:Ga:Zn = 1:0:1, cooled at 10 K/ps", "note": "Over 32 values, with a standard error of about 0.05. In 11, the form leaves a lasting rearrangement of the film. In 6, the form lies over another that a wider search found at its site. In 3, the form relaxes to another structure in HSE06.", "r²SCAN, whole hole": -0.05, "r²SCAN, half a hole": -0.11, "LAK, whole hole": -0.07}, {"member": "In:Ga:Zn = 5:1:6, cooled at 10 K/ps", "note": "Over 28 values, with a standard error of about 0.05. In 9, the form leaves a lasting rearrangement of the film. In 1, the form relaxes to another structure in HSE06. In 2, the form lies over another that a wider search found at its site.", "r²SCAN, whole hole": -0.1, "r²SCAN, half a hole": -0.17, "LAK, whole hole": -0.12}, {"member": "In:Ga:Zn = 2:1:3, cooled at 10 K/ps", "note": "Over 30 values, with a standard error of about 0.05. In 10, the form leaves a lasting rearrangement of the film. In 6, the form lies over another that a wider search found at its site.", "r²SCAN, whole hole": -0.06, "r²SCAN, half a hole": -0.1, "LAK, whole hole": -0.07}, {"member": "In:Ga:Zn = 1:1:2, cooled at 30 K/ps", "note": "Over 35 values, with a standard error of about 0.04. In 18, the form leaves a lasting rearrangement of the film. In 1, the form relaxes to another structure in HSE06. In 6, the form lies over another that a wider search found at its site.", "r²SCAN, whole hole": -0.03, "r²SCAN, half a hole": -0.09, "LAK, whole hole": -0.04}, {"member": "In:Ga:Zn = 0:1:1, cooled at 10 K/ps", "note": "Over 36 values, with a standard error of about 0.04. In 19, the form leaves a lasting rearrangement of the film. In 8, the form lies over another that a wider search found at its site.", "r²SCAN, whole hole": -0.04, "r²SCAN, half a hole": -0.05, "LAK, whole hole": -0.05}], "agreement": {"margin": 0.07, "all methods": {"on_each_member's_sign": {"agree": 1, "disagree": 0, "too_close_to_tell": 4}, "on_each_pair's_order": {"agree": 0, "disagree": 0, "too_close_to_tell": 10}}, "r²SCAN, half a hole against r²SCAN, whole hole": {"on_each_member's_sign": {"agree": 1, "disagree": 0, "too_close_to_tell": 4}, "on_each_pair's_order": {"agree": 0, "disagree": 0, "too_close_to_tell": 10}, "mean_difference": -0.048, "mean_absolute_difference_as_percent_of_the_mean_size": null, "mean_absolute_difference_in_changes_between_members_as_percent_of_their_mean_size": null}, "LAK, whole hole against r²SCAN, whole hole": {"on_each_member's_sign": {"agree": 1, "disagree": 0, "too_close_to_tell": 4}, "on_each_pair's_order": {"agree": 0, "disagree": 0, "too_close_to_tell": 10}, "mean_difference": -0.014, "mean_absolute_difference_as_percent_of_the_mean_size": null, "mean_absolute_difference_in_changes_between_members_as_percent_of_their_mean_size": null}}}, {"quantity": "the mean over a film of the change from the perfect film in the mean energy of the most changed O within 4 Å at charge 0, in eV", "methods_and_checks": [{"for": ["In:Ga:Zn = 1:0:1, cooled at 10 K/ps", "In:Ga:Zn = 2:1:3, cooled at 10 K/ps", "In:Ga:Zn = 1:1:2, cooled at 30 K/ps", "In:Ga:Zn = 0:1:1, cooled at 10 K/ps"], "about": "Plane-wave PAW DFT in VASP 6.6.1, with the potentials In_d, Ga_d_GW, Zn, O and H, at 450 eV, in a periodic amorphous cell of about 72 metal atoms, made self-consistent at the one k-point (¼, ¼, ¼). Each run begins with a rough one in PBEsol, which in a charged cell gives a BRMIX warning, as it starts from neutral atoms. Every run is a single point at a structure that r²SCAN relaxed in our DFT code, in a cell that a learned potential had quenched. A defect's structure is a minimum from a search about one site. It needn't be the lowest there, nor its charge the stable one. The cell has one defect for about 100 O, and a uniform background cancels any charge. Its O are matched to the perfect film's by the least movement, which also names any vacant site, and a distance from the defect is from the nearest of that site and its H. The O K edge is the absorption of X-rays by one O's 1s electron, in the dipole approximation, as the mean of three polarisations. The cell is made self-consistent, without spin, with a whole 1s electron or half of one taken from that O and from the cell, in the meta-GGA r²SCAN or LAK. With that density held, the empty levels are found at four special k-points. A line's energy is its level, plus the cost in total energy of the whole hole in the same functional, plus one constant for each method, which puts crystalline ZnO's highest peak at 537.6 eV, the median of seven published spectra, which span 1.1 eV. Lines are Gaussians, 1 eV wide at half height, and there are no vibrations or excitations of a second electron. Everything is for 528 to 548 eV. The edge is where the cross-section first reaches 0.25 Mb, the mean energy is weighted by it, and a peak is a maximum that stands out by 3% of the highest. An initial-state shift is the depth of r²SCAN's 1s level with no hole, less the mean in the perfect cell. For that, the levels of the half of the atoms that lie furthest from the defect are aligned with the perfect cell's. The O is the hydroxyl's, or at a vacancy the one within 4 Å whose level the vacancy changes most, up or down. It's compared with the O at the same site of the perfect film. A film's spectrum would be the mean over all its O. In, Ga and Zn count as bonded to O within 2.65, 2.35 and 2.5 Å, and to H within 2.45, 2.2 and 2.25, and H to O within 1.3. At three sites in r²SCAN with a whole hole, a 3×3×3 mesh in place of the four k-points changed the cross-section by 1% on average, and moved the edge and peaks by at most 0.1 eV, though a faint peak can come or go. No larger cell was tried, and no second code has repeated a spectrum. Six measured peaks of crystalline β-Ga₂O₃, In₂O₃ and Mg(OH)₂ were compared with our nearest ones. On the scale that we had fixed beforehand, from the highest peaks of ZnO and MgO, r²SCAN's with a whole hole were 1.0 eV off on average, or 30% of the peaks' spacing, which misses our bar of 15%. That matched different peaks of MgO, so after seeing the spectra we set the scale here on ZnO alone. On it the miss is 0.5 eV (15%) with a whole hole in either functional, which is no fresh test. Half a hole does as well on the oxides, but gives no separate first peak in the hydroxide. The heights weren't checked, and we found no measured spectrum of a film like these or of a defect. Sites with no such form, which can be most of them, give no value. Two sites that lead to one form count once, and a quantity is over those that have it in all its methods. The methods share their atoms, so they can agree on a difference that is only the sample's scatter."}, {"for": ["In:Ga:Zn = 5:1:6, cooled at 10 K/ps"], "about": "Plane-wave PAW DFT in VASP 6.6.1, with the potentials In_d, Ga_d_GW, Zn, O and H, at 450 eV, in a periodic amorphous cell of about 72 metal atoms, made self-consistent at the one k-point (¼, ¼, ¼). Each run begins with a rough one in PBEsol, which in a charged cell gives a BRMIX warning, as it starts from neutral atoms. Every run is a single point at a structure that r²SCAN relaxed in our DFT code, in a cell that a learned potential had quenched. A defect's structure is a minimum from a search about one site. It needn't be the lowest there, nor its charge the stable one. The cell has one defect for about 100 O, and a uniform background cancels any charge. Its O are matched to the perfect film's by the least movement, which also names any vacant site, and a distance from the defect is from the nearest of that site and its H. The O K edge is the absorption of X-rays by one O's 1s electron, in the dipole approximation, as the mean of three polarisations. The cell is made self-consistent, without spin, with a whole 1s electron or half of one taken from that O and from the cell, in the meta-GGA r²SCAN or LAK. With that density held, the empty levels are found at four special k-points. A line's energy is its level, plus the cost in total energy of the whole hole in the same functional, plus one constant for each method, which puts crystalline ZnO's highest peak at 537.6 eV, the median of seven published spectra, which span 1.1 eV. Lines are Gaussians, 1 eV wide at half height, and there are no vibrations or excitations of a second electron. Everything is for 528 to 548 eV. The edge is where the cross-section first reaches 0.25 Mb, the mean energy is weighted by it, and a peak is a maximum that stands out by 3% of the highest. An initial-state shift is the depth of r²SCAN's 1s level with no hole, less the mean in the perfect cell. For that, the levels of the half of the atoms that lie furthest from the defect are aligned with the perfect cell's. The O is the hydroxyl's, or at a vacancy the one within 4 Å whose level the vacancy changes most, up or down. It's compared with the O at the same site of the perfect film. A film's spectrum would be the mean over all its O. The initial-state shifts aren't corrected for the charged defect's periodic images or background. In, Ga and Zn count as bonded to O within 2.65, 2.35 and 2.5 Å, and to H within 2.45, 2.2 and 2.25, and H to O within 1.3. At three sites in r²SCAN with a whole hole, a 3×3×3 mesh in place of the four k-points changed the cross-section by 1% on average, and moved the edge and peaks by at most 0.1 eV, though a faint peak can come or go. No larger cell was tried, and no second code has repeated a spectrum. Six measured peaks of crystalline β-Ga₂O₃, In₂O₃ and Mg(OH)₂ were compared with our nearest ones. On the scale that we had fixed beforehand, from the highest peaks of ZnO and MgO, r²SCAN's with a whole hole were 1.0 eV off on average, or 30% of the peaks' spacing, which misses our bar of 15%. That matched different peaks of MgO, so after seeing the spectra we set the scale here on ZnO alone. On it the miss is 0.5 eV (15%) with a whole hole in either functional, which is no fresh test. Half a hole does as well on the oxides, but gives no separate first peak in the hydroxide. The heights weren't checked, and we found no measured spectrum of a film like these or of a defect. Sites with no such form, which can be most of them, give no value. Two sites that lead to one form count once, and a quantity is over those that have it in all its methods. The methods share their atoms, so they can agree on a difference that is only the sample's scatter."}], "members": [{"member": "In:Ga:Zn = 1:0:1, cooled at 10 K/ps", "note": "Over 25 values, with a standard error of about 0.03. In 6, the form is shallow in r²SCAN, and may ionise in a larger cell. In 2, the form leaves a lasting rearrangement of the film. In 1, the form relaxes to another structure in HSE06.", "r²SCAN, whole hole": -0.05, "r²SCAN, half a hole": -0.14, "LAK, whole hole": -0.04}, {"member": "In:Ga:Zn = 5:1:6, cooled at 10 K/ps", "note": "Over 26 values, with a standard error of about 0.04. In 4, the form is shallow in r²SCAN, and may ionise in a larger cell. In 4, the form leaves a lasting rearrangement of the film.", "r²SCAN, whole hole": -0.01, "r²SCAN, half a hole": -0.09, "LAK, whole hole": -0.01}, {"member": "In:Ga:Zn = 2:1:3, cooled at 10 K/ps", "note": "Over 27 values, with a standard error of about 0.03. In 5, the form leaves a lasting rearrangement of the film. In 7, the form is shallow in r²SCAN, and may ionise in a larger cell.", "r²SCAN, whole hole": -0.08, "r²SCAN, half a hole": -0.19, "LAK, whole hole": -0.09}, {"member": "In:Ga:Zn = 1:1:2, cooled at 30 K/ps", "note": "Over 32 values, with a standard error of about 0.04. In 6, the form leaves a lasting rearrangement of the film. In 1, the form relaxes to another structure in HSE06. In 1, the form is shallow in r²SCAN, and may ionise in a larger cell.", "r²SCAN, whole hole": 0.0, "r²SCAN, half a hole": -0.07, "LAK, whole hole": 0.0}, {"member": "In:Ga:Zn = 0:1:1, cooled at 10 K/ps", "note": "Over 32 values, with a standard error of about 0.04. In 3, the form leaves a lasting rearrangement of the film.", "r²SCAN, whole hole": 0.04, "r²SCAN, half a hole": -0.04, "LAK, whole hole": 0.04}], "agreement": {"margin": 0.06, "all methods": {"on_each_member's_sign": {"agree": 1, "disagree": 0, "too_close_to_tell": 4}, "on_each_pair's_order": {"agree": 4, "disagree": 0, "too_close_to_tell": 6}}, "r²SCAN, half a hole against r²SCAN, whole hole": {"on_each_member's_sign": {"agree": 1, "disagree": 0, "too_close_to_tell": 4}, "on_each_pair's_order": {"agree": 4, "disagree": 0, "too_close_to_tell": 6}, "mean_difference": -0.086, "mean_absolute_difference_as_percent_of_the_mean_size": null, "mean_absolute_difference_in_changes_between_members_as_percent_of_their_mean_size": null}, "LAK, whole hole against r²SCAN, whole hole": {"on_each_member's_sign": {"agree": 1, "disagree": 0, "too_close_to_tell": 4}, "on_each_pair's_order": {"agree": 4, "disagree": 0, "too_close_to_tell": 6}, "mean_difference": 0.0, "mean_absolute_difference_as_percent_of_the_mean_size": null, "mean_absolute_difference_in_changes_between_members_as_percent_of_their_mean_size": null}}}, {"quantity": "the mean over a film of the edge of the most changed O within 4 Å at charge +2, in eV", "methods_and_checks": [{"for": ["In:Ga:Zn = 1:0:1, cooled at 10 K/ps", "In:Ga:Zn = 2:1:3, cooled at 10 K/ps", "In:Ga:Zn = 1:1:2, cooled at 30 K/ps", "In:Ga:Zn = 0:1:1, cooled at 10 K/ps"], "about": "Plane-wave PAW DFT in VASP 6.6.1, with the potentials In_d, Ga_d_GW, Zn, O and H, at 450 eV, in a periodic amorphous cell of about 72 metal atoms, made self-consistent at the one k-point (¼, ¼, ¼). Each run begins with a rough one in PBEsol, which in a charged cell gives a BRMIX warning, as it starts from neutral atoms. Every run is a single point at a structure that r²SCAN relaxed in our DFT code, in a cell that a learned potential had quenched. A defect's structure is a minimum from a search about one site. It needn't be the lowest there, nor its charge the stable one. The cell has one defect for about 100 O, and a uniform background cancels any charge. Its O are matched to the perfect film's by the least movement, which also names any vacant site, and a distance from the defect is from the nearest of that site and its H. The O K edge is the absorption of X-rays by one O's 1s electron, in the dipole approximation, as the mean of three polarisations. The cell is made self-consistent, without spin, with a whole 1s electron or half of one taken from that O and from the cell, in the meta-GGA r²SCAN or LAK. With that density held, the empty levels are found at four special k-points. A line's energy is its level, plus the cost in total energy of the whole hole in the same functional, plus one constant for each method, which puts crystalline ZnO's highest peak at 537.6 eV, the median of seven published spectra, which span 1.1 eV. Lines are Gaussians, 1 eV wide at half height, and there are no vibrations or excitations of a second electron. Everything is for 528 to 548 eV. The edge is where the cross-section first reaches 0.25 Mb, the mean energy is weighted by it, and a peak is a maximum that stands out by 3% of the highest. An initial-state shift is the depth of r²SCAN's 1s level with no hole, less the mean in the perfect cell. For that, the levels of the half of the atoms that lie furthest from the defect are aligned with the perfect cell's. The O is the hydroxyl's, or at a vacancy the one within 4 Å whose level the vacancy changes most, up or down. It's compared with the O at the same site of the perfect film. A film's spectrum would be the mean over all its O. In, Ga and Zn count as bonded to O within 2.65, 2.35 and 2.5 Å, and to H within 2.45, 2.2 and 2.25, and H to O within 1.3. At three sites in r²SCAN with a whole hole, a 3×3×3 mesh in place of the four k-points changed the cross-section by 1% on average, and moved the edge and peaks by at most 0.1 eV, though a faint peak can come or go. No larger cell was tried, and no second code has repeated a spectrum. Six measured peaks of crystalline β-Ga₂O₃, In₂O₃ and Mg(OH)₂ were compared with our nearest ones. On the scale that we had fixed beforehand, from the highest peaks of ZnO and MgO, r²SCAN's with a whole hole were 1.0 eV off on average, or 30% of the peaks' spacing, which misses our bar of 15%. That matched different peaks of MgO, so after seeing the spectra we set the scale here on ZnO alone. On it the miss is 0.5 eV (15%) with a whole hole in either functional, which is no fresh test. Half a hole does as well on the oxides, but gives no separate first peak in the hydroxide. The heights weren't checked, and we found no measured spectrum of a film like these or of a defect. Sites with no such form, which can be most of them, give no value. Two sites that lead to one form count once, and a quantity is over those that have it in all its methods. The methods share their atoms, so they can agree on a difference that is only the sample's scatter."}, {"for": ["In:Ga:Zn = 5:1:6, cooled at 10 K/ps"], "about": "Plane-wave PAW DFT in VASP 6.6.1, with the potentials In_d, Ga_d_GW, Zn, O and H, at 450 eV, in a periodic amorphous cell of about 72 metal atoms, made self-consistent at the one k-point (¼, ¼, ¼). Each run begins with a rough one in PBEsol, which in a charged cell gives a BRMIX warning, as it starts from neutral atoms. Every run is a single point at a structure that r²SCAN relaxed in our DFT code, in a cell that a learned potential had quenched. A defect's structure is a minimum from a search about one site. It needn't be the lowest there, nor its charge the stable one. The cell has one defect for about 100 O, and a uniform background cancels any charge. Its O are matched to the perfect film's by the least movement, which also names any vacant site, and a distance from the defect is from the nearest of that site and its H. The O K edge is the absorption of X-rays by one O's 1s electron, in the dipole approximation, as the mean of three polarisations. The cell is made self-consistent, without spin, with a whole 1s electron or half of one taken from that O and from the cell, in the meta-GGA r²SCAN or LAK. With that density held, the empty levels are found at four special k-points. A line's energy is its level, plus the cost in total energy of the whole hole in the same functional, plus one constant for each method, which puts crystalline ZnO's highest peak at 537.6 eV, the median of seven published spectra, which span 1.1 eV. Lines are Gaussians, 1 eV wide at half height, and there are no vibrations or excitations of a second electron. Everything is for 528 to 548 eV. The edge is where the cross-section first reaches 0.25 Mb, the mean energy is weighted by it, and a peak is a maximum that stands out by 3% of the highest. An initial-state shift is the depth of r²SCAN's 1s level with no hole, less the mean in the perfect cell. For that, the levels of the half of the atoms that lie furthest from the defect are aligned with the perfect cell's. The O is the hydroxyl's, or at a vacancy the one within 4 Å whose level the vacancy changes most, up or down. It's compared with the O at the same site of the perfect film. A film's spectrum would be the mean over all its O. The initial-state shifts aren't corrected for the charged defect's periodic images or background. In, Ga and Zn count as bonded to O within 2.65, 2.35 and 2.5 Å, and to H within 2.45, 2.2 and 2.25, and H to O within 1.3. At three sites in r²SCAN with a whole hole, a 3×3×3 mesh in place of the four k-points changed the cross-section by 1% on average, and moved the edge and peaks by at most 0.1 eV, though a faint peak can come or go. No larger cell was tried, and no second code has repeated a spectrum. Six measured peaks of crystalline β-Ga₂O₃, In₂O₃ and Mg(OH)₂ were compared with our nearest ones. On the scale that we had fixed beforehand, from the highest peaks of ZnO and MgO, r²SCAN's with a whole hole were 1.0 eV off on average, or 30% of the peaks' spacing, which misses our bar of 15%. That matched different peaks of MgO, so after seeing the spectra we set the scale here on ZnO alone. On it the miss is 0.5 eV (15%) with a whole hole in either functional, which is no fresh test. Half a hole does as well on the oxides, but gives no separate first peak in the hydroxide. The heights weren't checked, and we found no measured spectrum of a film like these or of a defect. Sites with no such form, which can be most of them, give no value. Two sites that lead to one form count once, and a quantity is over those that have it in all its methods. The methods share their atoms, so they can agree on a difference that is only the sample's scatter."}], "members": [{"member": "In:Ga:Zn = 1:0:1, cooled at 10 K/ps", "note": "Over 32 values, with a standard error of about 0.07. In 11, the form leaves a lasting rearrangement of the film. In 6, the form lies over another that a wider search found at its site. In 3, the form relaxes to another structure in HSE06.", "r²SCAN, whole hole": 531.38, "r²SCAN, half a hole": 531.19, "LAK, whole hole": 531.27}, {"member": "In:Ga:Zn = 5:1:6, cooled at 10 K/ps", "note": "Over 28 values, with a standard error of about 0.10. In 9, the form leaves a lasting rearrangement of the film. In 1, the form relaxes to another structure in HSE06. In 2, the form lies over another that a wider search found at its site.", "r²SCAN, whole hole": 531.45, "r²SCAN, half a hole": 531.26, "LAK, whole hole": 531.35}, {"member": "In:Ga:Zn = 2:1:3, cooled at 10 K/ps", "note": "Over 30 values, with a standard error of about 0.08. In 10, the form leaves a lasting rearrangement of the film. In 6, the form lies over another that a wider search found at its site.", "r²SCAN, whole hole": 531.68, "r²SCAN, half a hole": 531.5, "LAK, whole hole": 531.57}, {"member": "In:Ga:Zn = 1:1:2, cooled at 30 K/ps", "note": "Over 35 values, with a standard error of about 0.09. In 18, the form leaves a lasting rearrangement of the film. In 1, the form relaxes to another structure in HSE06. In 6, the form lies over another that a wider search found at its site.", "r²SCAN, whole hole": 531.82, "r²SCAN, half a hole": 531.71, "LAK, whole hole": 531.69}, {"member": "In:Ga:Zn = 0:1:1, cooled at 10 K/ps", "note": "Over 36 values, with a standard error of about 0.08. In 19, the form leaves a lasting rearrangement of the film. In 8, the form lies over another that a wider search found at its site.", "r²SCAN, whole hole": 532.46, "r²SCAN, half a hole": 532.46, "LAK, whole hole": 532.33}], "agreement": {"margin": 0.13, "all methods": {"on_each_member's_sign": {"agree": 5, "disagree": 0}, "on_each_pair's_order": {"agree": 8, "disagree": 0, "too_close_to_tell": 2}}, "r²SCAN, half a hole against r²SCAN, whole hole": {"on_each_member's_sign": {"agree": 5, "disagree": 0}, "on_each_pair's_order": {"agree": 9, "disagree": 0, "too_close_to_tell": 1}, "mean_difference": -0.134, "mean_absolute_difference_as_percent_of_the_mean_size": 0.0, "mean_absolute_difference_in_changes_between_members_as_percent_of_their_mean_size": 18.2}, "LAK, whole hole against r²SCAN, whole hole": {"on_each_member's_sign": {"agree": 5, "disagree": 0}, "on_each_pair's_order": {"agree": 8, "disagree": 0, "too_close_to_tell": 2}, "mean_difference": -0.116, "mean_absolute_difference_as_percent_of_the_mean_size": 0.0, "mean_absolute_difference_in_changes_between_members_as_percent_of_their_mean_size": 3.2}}}, {"quantity": "the mean over a film of the edge of the most changed O within 4 Å at charge 0, in eV", "methods_and_checks": [{"for": ["In:Ga:Zn = 1:0:1, cooled at 10 K/ps", "In:Ga:Zn = 2:1:3, cooled at 10 K/ps", "In:Ga:Zn = 1:1:2, cooled at 30 K/ps", "In:Ga:Zn = 0:1:1, cooled at 10 K/ps"], "about": "Plane-wave PAW DFT in VASP 6.6.1, with the potentials In_d, Ga_d_GW, Zn, O and H, at 450 eV, in a periodic amorphous cell of about 72 metal atoms, made self-consistent at the one k-point (¼, ¼, ¼). Each run begins with a rough one in PBEsol, which in a charged cell gives a BRMIX warning, as it starts from neutral atoms. Every run is a single point at a structure that r²SCAN relaxed in our DFT code, in a cell that a learned potential had quenched. A defect's structure is a minimum from a search about one site. It needn't be the lowest there, nor its charge the stable one. The cell has one defect for about 100 O, and a uniform background cancels any charge. Its O are matched to the perfect film's by the least movement, which also names any vacant site, and a distance from the defect is from the nearest of that site and its H. The O K edge is the absorption of X-rays by one O's 1s electron, in the dipole approximation, as the mean of three polarisations. The cell is made self-consistent, without spin, with a whole 1s electron or half of one taken from that O and from the cell, in the meta-GGA r²SCAN or LAK. With that density held, the empty levels are found at four special k-points. A line's energy is its level, plus the cost in total energy of the whole hole in the same functional, plus one constant for each method, which puts crystalline ZnO's highest peak at 537.6 eV, the median of seven published spectra, which span 1.1 eV. Lines are Gaussians, 1 eV wide at half height, and there are no vibrations or excitations of a second electron. Everything is for 528 to 548 eV. The edge is where the cross-section first reaches 0.25 Mb, the mean energy is weighted by it, and a peak is a maximum that stands out by 3% of the highest. An initial-state shift is the depth of r²SCAN's 1s level with no hole, less the mean in the perfect cell. For that, the levels of the half of the atoms that lie furthest from the defect are aligned with the perfect cell's. The O is the hydroxyl's, or at a vacancy the one within 4 Å whose level the vacancy changes most, up or down. It's compared with the O at the same site of the perfect film. A film's spectrum would be the mean over all its O. In, Ga and Zn count as bonded to O within 2.65, 2.35 and 2.5 Å, and to H within 2.45, 2.2 and 2.25, and H to O within 1.3. At three sites in r²SCAN with a whole hole, a 3×3×3 mesh in place of the four k-points changed the cross-section by 1% on average, and moved the edge and peaks by at most 0.1 eV, though a faint peak can come or go. No larger cell was tried, and no second code has repeated a spectrum. Six measured peaks of crystalline β-Ga₂O₃, In₂O₃ and Mg(OH)₂ were compared with our nearest ones. On the scale that we had fixed beforehand, from the highest peaks of ZnO and MgO, r²SCAN's with a whole hole were 1.0 eV off on average, or 30% of the peaks' spacing, which misses our bar of 15%. That matched different peaks of MgO, so after seeing the spectra we set the scale here on ZnO alone. On it the miss is 0.5 eV (15%) with a whole hole in either functional, which is no fresh test. Half a hole does as well on the oxides, but gives no separate first peak in the hydroxide. The heights weren't checked, and we found no measured spectrum of a film like these or of a defect. Sites with no such form, which can be most of them, give no value. Two sites that lead to one form count once, and a quantity is over those that have it in all its methods. The methods share their atoms, so they can agree on a difference that is only the sample's scatter."}, {"for": ["In:Ga:Zn = 5:1:6, cooled at 10 K/ps"], "about": "Plane-wave PAW DFT in VASP 6.6.1, with the potentials In_d, Ga_d_GW, Zn, O and H, at 450 eV, in a periodic amorphous cell of about 72 metal atoms, made self-consistent at the one k-point (¼, ¼, ¼). Each run begins with a rough one in PBEsol, which in a charged cell gives a BRMIX warning, as it starts from neutral atoms. Every run is a single point at a structure that r²SCAN relaxed in our DFT code, in a cell that a learned potential had quenched. A defect's structure is a minimum from a search about one site. It needn't be the lowest there, nor its charge the stable one. The cell has one defect for about 100 O, and a uniform background cancels any charge. Its O are matched to the perfect film's by the least movement, which also names any vacant site, and a distance from the defect is from the nearest of that site and its H. The O K edge is the absorption of X-rays by one O's 1s electron, in the dipole approximation, as the mean of three polarisations. The cell is made self-consistent, without spin, with a whole 1s electron or half of one taken from that O and from the cell, in the meta-GGA r²SCAN or LAK. With that density held, the empty levels are found at four special k-points. A line's energy is its level, plus the cost in total energy of the whole hole in the same functional, plus one constant for each method, which puts crystalline ZnO's highest peak at 537.6 eV, the median of seven published spectra, which span 1.1 eV. Lines are Gaussians, 1 eV wide at half height, and there are no vibrations or excitations of a second electron. Everything is for 528 to 548 eV. The edge is where the cross-section first reaches 0.25 Mb, the mean energy is weighted by it, and a peak is a maximum that stands out by 3% of the highest. An initial-state shift is the depth of r²SCAN's 1s level with no hole, less the mean in the perfect cell. For that, the levels of the half of the atoms that lie furthest from the defect are aligned with the perfect cell's. The O is the hydroxyl's, or at a vacancy the one within 4 Å whose level the vacancy changes most, up or down. It's compared with the O at the same site of the perfect film. A film's spectrum would be the mean over all its O. The initial-state shifts aren't corrected for the charged defect's periodic images or background. In, Ga and Zn count as bonded to O within 2.65, 2.35 and 2.5 Å, and to H within 2.45, 2.2 and 2.25, and H to O within 1.3. At three sites in r²SCAN with a whole hole, a 3×3×3 mesh in place of the four k-points changed the cross-section by 1% on average, and moved the edge and peaks by at most 0.1 eV, though a faint peak can come or go. No larger cell was tried, and no second code has repeated a spectrum. Six measured peaks of crystalline β-Ga₂O₃, In₂O₃ and Mg(OH)₂ were compared with our nearest ones. On the scale that we had fixed beforehand, from the highest peaks of ZnO and MgO, r²SCAN's with a whole hole were 1.0 eV off on average, or 30% of the peaks' spacing, which misses our bar of 15%. That matched different peaks of MgO, so after seeing the spectra we set the scale here on ZnO alone. On it the miss is 0.5 eV (15%) with a whole hole in either functional, which is no fresh test. Half a hole does as well on the oxides, but gives no separate first peak in the hydroxide. The heights weren't checked, and we found no measured spectrum of a film like these or of a defect. Sites with no such form, which can be most of them, give no value. Two sites that lead to one form count once, and a quantity is over those that have it in all its methods. The methods share their atoms, so they can agree on a difference that is only the sample's scatter."}], "members": [{"member": "In:Ga:Zn = 1:0:1, cooled at 10 K/ps", "note": "Over 25 values, with a standard error of about 0.08. In 6, the form is shallow in r²SCAN, and may ionise in a larger cell. In 2, the form leaves a lasting rearrangement of the film. In 1, the form relaxes to another structure in HSE06.", "r²SCAN, whole hole": 531.47, "r²SCAN, half a hole": 531.2, "LAK, whole hole": 531.41}, {"member": "In:Ga:Zn = 5:1:6, cooled at 10 K/ps", "note": "Over 26 values, with a standard error of about 0.10. In 4, the form is shallow in r²SCAN, and may ionise in a larger cell. In 4, the form leaves a lasting rearrangement of the film.", "r²SCAN, whole hole": 531.66, "r²SCAN, half a hole": 531.44, "LAK, whole hole": 531.59}, {"member": "In:Ga:Zn = 2:1:3, cooled at 10 K/ps", "note": "Over 27 values, with a standard error of about 0.08. In 5, the form leaves a lasting rearrangement of the film. In 7, the form is shallow in r²SCAN, and may ionise in a larger cell.", "r²SCAN, whole hole": 531.61, "r²SCAN, half a hole": 531.36, "LAK, whole hole": 531.55}, {"member": "In:Ga:Zn = 1:1:2, cooled at 30 K/ps", "note": "Over 32 values, with a standard error of about 0.08. In 6, the form leaves a lasting rearrangement of the film. In 1, the form relaxes to another structure in HSE06. In 1, the form is shallow in r²SCAN, and may ionise in a larger cell.", "r²SCAN, whole hole": 531.91, "r²SCAN, half a hole": 531.78, "LAK, whole hole": 531.83}, {"member": "In:Ga:Zn = 0:1:1, cooled at 10 K/ps", "note": "Over 32 values, with a standard error of about 0.07. In 3, the form leaves a lasting rearrangement of the film.", "r²SCAN, whole hole": 532.26, "r²SCAN, half a hole": 532.16, "LAK, whole hole": 532.17}], "agreement": {"margin": 0.15, "all methods": {"on_each_member's_sign": {"agree": 5, "disagree": 0}, "on_each_pair's_order": {"agree": 8, "disagree": 0, "too_close_to_tell": 2}}, "r²SCAN, half a hole against r²SCAN, whole hole": {"on_each_member's_sign": {"agree": 5, "disagree": 0}, "on_each_pair's_order": {"agree": 8, "disagree": 0, "too_close_to_tell": 2}, "mean_difference": -0.194, "mean_absolute_difference_as_percent_of_the_mean_size": 0.0, "mean_absolute_difference_in_changes_between_members_as_percent_of_their_mean_size": 24.5}, "LAK, whole hole against r²SCAN, whole hole": {"on_each_member's_sign": {"agree": 5, "disagree": 0}, "on_each_pair's_order": {"agree": 8, "disagree": 0, "too_close_to_tell": 2}, "mean_difference": -0.072, "mean_absolute_difference_as_percent_of_the_mean_size": 0.0, "mean_absolute_difference_in_changes_between_members_as_percent_of_their_mean_size": 4.3}}}, {"quantity": "the mean over a film of the mean energy of the most changed O within 4 Å at charge +2, in eV", "methods_and_checks": [{"for": ["In:Ga:Zn = 1:0:1, cooled at 10 K/ps", "In:Ga:Zn = 2:1:3, cooled at 10 K/ps", "In:Ga:Zn = 1:1:2, cooled at 30 K/ps", "In:Ga:Zn = 0:1:1, cooled at 10 K/ps"], "about": "Plane-wave PAW DFT in VASP 6.6.1, with the potentials In_d, Ga_d_GW, Zn, O and H, at 450 eV, in a periodic amorphous cell of about 72 metal atoms, made self-consistent at the one k-point (¼, ¼, ¼). Each run begins with a rough one in PBEsol, which in a charged cell gives a BRMIX warning, as it starts from neutral atoms. Every run is a single point at a structure that r²SCAN relaxed in our DFT code, in a cell that a learned potential had quenched. A defect's structure is a minimum from a search about one site. It needn't be the lowest there, nor its charge the stable one. The cell has one defect for about 100 O, and a uniform background cancels any charge. Its O are matched to the perfect film's by the least movement, which also names any vacant site, and a distance from the defect is from the nearest of that site and its H. The O K edge is the absorption of X-rays by one O's 1s electron, in the dipole approximation, as the mean of three polarisations. The cell is made self-consistent, without spin, with a whole 1s electron or half of one taken from that O and from the cell, in the meta-GGA r²SCAN or LAK. With that density held, the empty levels are found at four special k-points. A line's energy is its level, plus the cost in total energy of the whole hole in the same functional, plus one constant for each method, which puts crystalline ZnO's highest peak at 537.6 eV, the median of seven published spectra, which span 1.1 eV. Lines are Gaussians, 1 eV wide at half height, and there are no vibrations or excitations of a second electron. Everything is for 528 to 548 eV. The edge is where the cross-section first reaches 0.25 Mb, the mean energy is weighted by it, and a peak is a maximum that stands out by 3% of the highest. An initial-state shift is the depth of r²SCAN's 1s level with no hole, less the mean in the perfect cell. For that, the levels of the half of the atoms that lie furthest from the defect are aligned with the perfect cell's. The O is the hydroxyl's, or at a vacancy the one within 4 Å whose level the vacancy changes most, up or down. It's compared with the O at the same site of the perfect film. A film's spectrum would be the mean over all its O. In, Ga and Zn count as bonded to O within 2.65, 2.35 and 2.5 Å, and to H within 2.45, 2.2 and 2.25, and H to O within 1.3. At three sites in r²SCAN with a whole hole, a 3×3×3 mesh in place of the four k-points changed the cross-section by 1% on average, and moved the edge and peaks by at most 0.1 eV, though a faint peak can come or go. No larger cell was tried, and no second code has repeated a spectrum. Six measured peaks of crystalline β-Ga₂O₃, In₂O₃ and Mg(OH)₂ were compared with our nearest ones. On the scale that we had fixed beforehand, from the highest peaks of ZnO and MgO, r²SCAN's with a whole hole were 1.0 eV off on average, or 30% of the peaks' spacing, which misses our bar of 15%. That matched different peaks of MgO, so after seeing the spectra we set the scale here on ZnO alone. On it the miss is 0.5 eV (15%) with a whole hole in either functional, which is no fresh test. Half a hole does as well on the oxides, but gives no separate first peak in the hydroxide. The heights weren't checked, and we found no measured spectrum of a film like these or of a defect. Sites with no such form, which can be most of them, give no value. Two sites that lead to one form count once, and a quantity is over those that have it in all its methods. The methods share their atoms, so they can agree on a difference that is only the sample's scatter."}, {"for": ["In:Ga:Zn = 5:1:6, cooled at 10 K/ps"], "about": "Plane-wave PAW DFT in VASP 6.6.1, with the potentials In_d, Ga_d_GW, Zn, O and H, at 450 eV, in a periodic amorphous cell of about 72 metal atoms, made self-consistent at the one k-point (¼, ¼, ¼). Each run begins with a rough one in PBEsol, which in a charged cell gives a BRMIX warning, as it starts from neutral atoms. Every run is a single point at a structure that r²SCAN relaxed in our DFT code, in a cell that a learned potential had quenched. A defect's structure is a minimum from a search about one site. It needn't be the lowest there, nor its charge the stable one. The cell has one defect for about 100 O, and a uniform background cancels any charge. Its O are matched to the perfect film's by the least movement, which also names any vacant site, and a distance from the defect is from the nearest of that site and its H. The O K edge is the absorption of X-rays by one O's 1s electron, in the dipole approximation, as the mean of three polarisations. The cell is made self-consistent, without spin, with a whole 1s electron or half of one taken from that O and from the cell, in the meta-GGA r²SCAN or LAK. With that density held, the empty levels are found at four special k-points. A line's energy is its level, plus the cost in total energy of the whole hole in the same functional, plus one constant for each method, which puts crystalline ZnO's highest peak at 537.6 eV, the median of seven published spectra, which span 1.1 eV. Lines are Gaussians, 1 eV wide at half height, and there are no vibrations or excitations of a second electron. Everything is for 528 to 548 eV. The edge is where the cross-section first reaches 0.25 Mb, the mean energy is weighted by it, and a peak is a maximum that stands out by 3% of the highest. An initial-state shift is the depth of r²SCAN's 1s level with no hole, less the mean in the perfect cell. For that, the levels of the half of the atoms that lie furthest from the defect are aligned with the perfect cell's. The O is the hydroxyl's, or at a vacancy the one within 4 Å whose level the vacancy changes most, up or down. It's compared with the O at the same site of the perfect film. A film's spectrum would be the mean over all its O. The initial-state shifts aren't corrected for the charged defect's periodic images or background. In, Ga and Zn count as bonded to O within 2.65, 2.35 and 2.5 Å, and to H within 2.45, 2.2 and 2.25, and H to O within 1.3. At three sites in r²SCAN with a whole hole, a 3×3×3 mesh in place of the four k-points changed the cross-section by 1% on average, and moved the edge and peaks by at most 0.1 eV, though a faint peak can come or go. No larger cell was tried, and no second code has repeated a spectrum. Six measured peaks of crystalline β-Ga₂O₃, In₂O₃ and Mg(OH)₂ were compared with our nearest ones. On the scale that we had fixed beforehand, from the highest peaks of ZnO and MgO, r²SCAN's with a whole hole were 1.0 eV off on average, or 30% of the peaks' spacing, which misses our bar of 15%. That matched different peaks of MgO, so after seeing the spectra we set the scale here on ZnO alone. On it the miss is 0.5 eV (15%) with a whole hole in either functional, which is no fresh test. Half a hole does as well on the oxides, but gives no separate first peak in the hydroxide. The heights weren't checked, and we found no measured spectrum of a film like these or of a defect. Sites with no such form, which can be most of them, give no value. Two sites that lead to one form count once, and a quantity is over those that have it in all its methods. The methods share their atoms, so they can agree on a difference that is only the sample's scatter."}], "members": [{"member": "In:Ga:Zn = 1:0:1, cooled at 10 K/ps", "note": "Over 32 values, with a standard error of about 0.05. In 11, the form leaves a lasting rearrangement of the film. In 6, the form lies over another that a wider search found at its site. In 3, the form relaxes to another structure in HSE06.", "r²SCAN, whole hole": 538.29, "r²SCAN, half a hole": 538.38, "LAK, whole hole": 538.25}, {"member": "In:Ga:Zn = 5:1:6, cooled at 10 K/ps", "note": "Over 28 values, with a standard error of about 0.05. In 9, the form leaves a lasting rearrangement of the film. In 1, the form relaxes to another structure in HSE06. In 2, the form lies over another that a wider search found at its site.", "r²SCAN, whole hole": 538.36, "r²SCAN, half a hole": 538.48, "LAK, whole hole": 538.31}, {"member": "In:Ga:Zn = 2:1:3, cooled at 10 K/ps", "note": "Over 30 values, with a standard error of about 0.05. In 10, the form leaves a lasting rearrangement of the film. In 6, the form lies over another that a wider search found at its site.", "r²SCAN, whole hole": 538.46, "r²SCAN, half a hole": 538.61, "LAK, whole hole": 538.41}, {"member": "In:Ga:Zn = 1:1:2, cooled at 30 K/ps", "note": "Over 35 values, with a standard error of about 0.04. In 18, the form leaves a lasting rearrangement of the film. In 1, the form relaxes to another structure in HSE06. In 6, the form lies over another that a wider search found at its site.", "r²SCAN, whole hole": 538.49, "r²SCAN, half a hole": 538.72, "LAK, whole hole": 538.43}, {"member": "In:Ga:Zn = 0:1:1, cooled at 10 K/ps", "note": "Over 36 values, with a standard error of about 0.03. In 19, the form leaves a lasting rearrangement of the film. In 8, the form lies over another that a wider search found at its site.", "r²SCAN, whole hole": 538.65, "r²SCAN, half a hole": 539.02, "LAK, whole hole": 538.59}], "agreement": {"margin": 0.07, "all methods": {"on_each_member's_sign": {"agree": 5, "disagree": 0}, "on_each_pair's_order": {"agree": 8, "disagree": 0, "too_close_to_tell": 2}}, "r²SCAN, half a hole against r²SCAN, whole hole": {"on_each_member's_sign": {"agree": 5, "disagree": 0}, "on_each_pair's_order": {"agree": 8, "disagree": 0, "too_close_to_tell": 2}, "mean_difference": 0.192, "mean_absolute_difference_as_percent_of_the_mean_size": 0.0, "mean_absolute_difference_in_changes_between_members_as_percent_of_their_mean_size": 78.8}, "LAK, whole hole against r²SCAN, whole hole": {"on_each_member's_sign": {"agree": 5, "disagree": 0}, "on_each_pair's_order": {"agree": 8, "disagree": 0, "too_close_to_tell": 2}, "mean_difference": -0.052, "mean_absolute_difference_as_percent_of_the_mean_size": 0.0, "mean_absolute_difference_in_changes_between_members_as_percent_of_their_mean_size": 5.9}}}, {"quantity": "the mean over a film of the mean energy of the most changed O within 4 Å at charge 0, in eV", "methods_and_checks": [{"for": ["In:Ga:Zn = 1:0:1, cooled at 10 K/ps", "In:Ga:Zn = 2:1:3, cooled at 10 K/ps", "In:Ga:Zn = 1:1:2, cooled at 30 K/ps", "In:Ga:Zn = 0:1:1, cooled at 10 K/ps"], "about": "Plane-wave PAW DFT in VASP 6.6.1, with the potentials In_d, Ga_d_GW, Zn, O and H, at 450 eV, in a periodic amorphous cell of about 72 metal atoms, made self-consistent at the one k-point (¼, ¼, ¼). Each run begins with a rough one in PBEsol, which in a charged cell gives a BRMIX warning, as it starts from neutral atoms. Every run is a single point at a structure that r²SCAN relaxed in our DFT code, in a cell that a learned potential had quenched. A defect's structure is a minimum from a search about one site. It needn't be the lowest there, nor its charge the stable one. The cell has one defect for about 100 O, and a uniform background cancels any charge. Its O are matched to the perfect film's by the least movement, which also names any vacant site, and a distance from the defect is from the nearest of that site and its H. The O K edge is the absorption of X-rays by one O's 1s electron, in the dipole approximation, as the mean of three polarisations. The cell is made self-consistent, without spin, with a whole 1s electron or half of one taken from that O and from the cell, in the meta-GGA r²SCAN or LAK. With that density held, the empty levels are found at four special k-points. A line's energy is its level, plus the cost in total energy of the whole hole in the same functional, plus one constant for each method, which puts crystalline ZnO's highest peak at 537.6 eV, the median of seven published spectra, which span 1.1 eV. Lines are Gaussians, 1 eV wide at half height, and there are no vibrations or excitations of a second electron. Everything is for 528 to 548 eV. The edge is where the cross-section first reaches 0.25 Mb, the mean energy is weighted by it, and a peak is a maximum that stands out by 3% of the highest. An initial-state shift is the depth of r²SCAN's 1s level with no hole, less the mean in the perfect cell. For that, the levels of the half of the atoms that lie furthest from the defect are aligned with the perfect cell's. The O is the hydroxyl's, or at a vacancy the one within 4 Å whose level the vacancy changes most, up or down. It's compared with the O at the same site of the perfect film. A film's spectrum would be the mean over all its O. In, Ga and Zn count as bonded to O within 2.65, 2.35 and 2.5 Å, and to H within 2.45, 2.2 and 2.25, and H to O within 1.3. At three sites in r²SCAN with a whole hole, a 3×3×3 mesh in place of the four k-points changed the cross-section by 1% on average, and moved the edge and peaks by at most 0.1 eV, though a faint peak can come or go. No larger cell was tried, and no second code has repeated a spectrum. Six measured peaks of crystalline β-Ga₂O₃, In₂O₃ and Mg(OH)₂ were compared with our nearest ones. On the scale that we had fixed beforehand, from the highest peaks of ZnO and MgO, r²SCAN's with a whole hole were 1.0 eV off on average, or 30% of the peaks' spacing, which misses our bar of 15%. That matched different peaks of MgO, so after seeing the spectra we set the scale here on ZnO alone. On it the miss is 0.5 eV (15%) with a whole hole in either functional, which is no fresh test. Half a hole does as well on the oxides, but gives no separate first peak in the hydroxide. The heights weren't checked, and we found no measured spectrum of a film like these or of a defect. Sites with no such form, which can be most of them, give no value. Two sites that lead to one form count once, and a quantity is over those that have it in all its methods. The methods share their atoms, so they can agree on a difference that is only the sample's scatter."}, {"for": ["In:Ga:Zn = 5:1:6, cooled at 10 K/ps"], "about": "Plane-wave PAW DFT in VASP 6.6.1, with the potentials In_d, Ga_d_GW, Zn, O and H, at 450 eV, in a periodic amorphous cell of about 72 metal atoms, made self-consistent at the one k-point (¼, ¼, ¼). Each run begins with a rough one in PBEsol, which in a charged cell gives a BRMIX warning, as it starts from neutral atoms. Every run is a single point at a structure that r²SCAN relaxed in our DFT code, in a cell that a learned potential had quenched. A defect's structure is a minimum from a search about one site. It needn't be the lowest there, nor its charge the stable one. The cell has one defect for about 100 O, and a uniform background cancels any charge. Its O are matched to the perfect film's by the least movement, which also names any vacant site, and a distance from the defect is from the nearest of that site and its H. The O K edge is the absorption of X-rays by one O's 1s electron, in the dipole approximation, as the mean of three polarisations. The cell is made self-consistent, without spin, with a whole 1s electron or half of one taken from that O and from the cell, in the meta-GGA r²SCAN or LAK. With that density held, the empty levels are found at four special k-points. A line's energy is its level, plus the cost in total energy of the whole hole in the same functional, plus one constant for each method, which puts crystalline ZnO's highest peak at 537.6 eV, the median of seven published spectra, which span 1.1 eV. Lines are Gaussians, 1 eV wide at half height, and there are no vibrations or excitations of a second electron. Everything is for 528 to 548 eV. The edge is where the cross-section first reaches 0.25 Mb, the mean energy is weighted by it, and a peak is a maximum that stands out by 3% of the highest. An initial-state shift is the depth of r²SCAN's 1s level with no hole, less the mean in the perfect cell. For that, the levels of the half of the atoms that lie furthest from the defect are aligned with the perfect cell's. The O is the hydroxyl's, or at a vacancy the one within 4 Å whose level the vacancy changes most, up or down. It's compared with the O at the same site of the perfect film. A film's spectrum would be the mean over all its O. The initial-state shifts aren't corrected for the charged defect's periodic images or background. In, Ga and Zn count as bonded to O within 2.65, 2.35 and 2.5 Å, and to H within 2.45, 2.2 and 2.25, and H to O within 1.3. At three sites in r²SCAN with a whole hole, a 3×3×3 mesh in place of the four k-points changed the cross-section by 1% on average, and moved the edge and peaks by at most 0.1 eV, though a faint peak can come or go. No larger cell was tried, and no second code has repeated a spectrum. Six measured peaks of crystalline β-Ga₂O₃, In₂O₃ and Mg(OH)₂ were compared with our nearest ones. On the scale that we had fixed beforehand, from the highest peaks of ZnO and MgO, r²SCAN's with a whole hole were 1.0 eV off on average, or 30% of the peaks' spacing, which misses our bar of 15%. That matched different peaks of MgO, so after seeing the spectra we set the scale here on ZnO alone. On it the miss is 0.5 eV (15%) with a whole hole in either functional, which is no fresh test. Half a hole does as well on the oxides, but gives no separate first peak in the hydroxide. The heights weren't checked, and we found no measured spectrum of a film like these or of a defect. Sites with no such form, which can be most of them, give no value. Two sites that lead to one form count once, and a quantity is over those that have it in all its methods. The methods share their atoms, so they can agree on a difference that is only the sample's scatter."}], "members": [{"member": "In:Ga:Zn = 1:0:1, cooled at 10 K/ps", "note": "Over 25 values, with a standard error of about 0.05. In 6, the form is shallow in r²SCAN, and may ionise in a larger cell. In 2, the form leaves a lasting rearrangement of the film. In 1, the form relaxes to another structure in HSE06.", "r²SCAN, whole hole": 538.38, "r²SCAN, half a hole": 538.44, "LAK, whole hole": 538.35}, {"member": "In:Ga:Zn = 5:1:6, cooled at 10 K/ps", "note": "Over 26 values, with a standard error of about 0.05. In 4, the form is shallow in r²SCAN, and may ionise in a larger cell. In 4, the form leaves a lasting rearrangement of the film.", "r²SCAN, whole hole": 538.38, "r²SCAN, half a hole": 538.47, "LAK, whole hole": 538.34}, {"member": "In:Ga:Zn = 2:1:3, cooled at 10 K/ps", "note": "Over 27 values, with a standard error of about 0.04. In 5, the form leaves a lasting rearrangement of the film. In 7, the form is shallow in r²SCAN, and may ionise in a larger cell.", "r²SCAN, whole hole": 538.46, "r²SCAN, half a hole": 538.59, "LAK, whole hole": 538.43}, {"member": "In:Ga:Zn = 1:1:2, cooled at 30 K/ps", "note": "Over 32 values, with a standard error of about 0.05. In 6, the form leaves a lasting rearrangement of the film. In 1, the form relaxes to another structure in HSE06. In 1, the form is shallow in r²SCAN, and may ionise in a larger cell.", "r²SCAN, whole hole": 538.51, "r²SCAN, half a hole": 538.72, "LAK, whole hole": 538.47}, {"member": "In:Ga:Zn = 0:1:1, cooled at 10 K/ps", "note": "Over 32 values, with a standard error of about 0.04. In 3, the form leaves a lasting rearrangement of the film.", "r²SCAN, whole hole": 538.72, "r²SCAN, half a hole": 539.03, "LAK, whole hole": 538.67}], "agreement": {"margin": 0.07, "all methods": {"on_each_member's_sign": {"agree": 5, "disagree": 0}, "on_each_pair's_order": {"agree": 8, "disagree": 0, "too_close_to_tell": 2}}, "r²SCAN, half a hole against r²SCAN, whole hole": {"on_each_member's_sign": {"agree": 5, "disagree": 0}, "on_each_pair's_order": {"agree": 8, "disagree": 0, "too_close_to_tell": 2}, "mean_difference": 0.16, "mean_absolute_difference_as_percent_of_the_mean_size": 0.0, "mean_absolute_difference_in_changes_between_members_as_percent_of_their_mean_size": 76.5}, "LAK, whole hole against r²SCAN, whole hole": {"on_each_member's_sign": {"agree": 5, "disagree": 0}, "on_each_pair's_order": {"agree": 8, "disagree": 0, "too_close_to_tell": 2}, "mean_difference": -0.038, "mean_absolute_difference_as_percent_of_the_mean_size": 0.0, "mean_absolute_difference_in_changes_between_members_as_percent_of_their_mean_size": 6.2}}}]}